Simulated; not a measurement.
{"formula": "MnCo3", "space_group": "P-6m2", "property": "optical response and colour of a metal", "method": {"name": "r²SCAN", "program": "dft", "known_error": "In our tests on 21 metals, its reflectance near 633 nm missed the measured one by 4 percentage points in the median, but by 19 to 28 in copper, TiN and AuAl₂, and in an earlier test by 38 in VN."}, "notes": ["The spectrum is that of independent particles, without local fields or spin–orbit coupling. The free electrons' damping isn't calculated, but taken as 0.1 eV. The transitions between bands are smeared by 0.1 eV, and their lifetimes, which would smooth peaks and dips, are left out.", "A reflectance is a flat surface's at normal incidence, and the colour is that of its mirror reflection in daylight. They and ε are means over polarisations. The film is free-standing and has that mean ε, and the sunlight is AM1.5G. The sphere is far smaller than the wavelength, and a value for a range is a mean over photon energy.", "These are the figures of the magnetic order that is given, and can change much with that order. The plasma energy and colour can be far off if the moments are false.", "The lowest plasmon is taken as the first energy at which ε₁ rises through zero with an ε₂ under 2, or under 5 if that zero is sharp. The strongest peak of energy loss can lie far higher. Over 8 eV ε₁ often grazes zero, so the plasmon can be many eV wide, and another zero could have counted. Its energy hasn't been tested against measurement.", "The remaining notes are on the crystal's structure and ground state.", "r²SCAN puts the magnetic metals Cr, Fe and Co too low in energy beside many of their compounds, so one that has been made can seem unstable, most of all where that element is among its competing phases.", "r²SCAN can give a metal moments that are too large, or that the real one lacks, and can choose the wrong order."], "caution": "The crystal's structure or ground state is in some doubt; see the notes after the results.", "structure": {"cell": {"a": 2.564, "c": 8.103}, "sites": [["Mn", "1a", 0, 0, 0], ["Co", "1b", 0, 0, 0.5], ["Co", "2h", "1/3", "2/3", 0.2607]], "relaxed_in": "r²SCAN", "starting_structure": "a calculated one from the Alexandria database"}, "values": {"unscreened_plasma_energy_of_free_electrons_eV": 5.81, "least_unscreened_plasma_energy_over_polarisations_eV": 5.41, "polarisation_of_plasmon_and_onset": "none, as they are those of the mean ε", "lowest_plasmon_eV": 9.87, "interband_onset_eV": null, "reflectance_percent": {"450 nm": 59, "550 nm": 63, "633 nm": 63, "650 nm": 64}, "permittivity_at_633_nm": {"ε1": -7.4, "ε2": 25}, "interband_ε2": {"0.5 eV": 43, "0.75 eV": 37, "1 eV": 39, "1.25 eV": 42, "1.5 eV": 35, "2 eV": 24, "3 eV": 16, "5 eV": 5.9}, "plasmonic_quality_−ε1/ε2_at_633_nm": 0.3, "colour_CIELAB": {"L*": 83, "a*": -2, "b*": 3, "C*": 3}, "sunlight_absorbed_by_an_opaque_piece_percent": 34, "daylight_through_a_10_nm_film_percent": 18, "width_of_hyperbolic_range_eV": 0.0, "absorption_of_a_small_sphere_in_water_um2_per_um3": {"400 to 700 nm": 13, "700 to 1350 nm": 3.8}, "mean_interband_ε2_from_800_to_2500_nm": 40}, "ground_state": {"method": "r²SCAN", "program": "dft", "energy_above_hull_meV_per_atom": 199, "magnetic_order": "ferromagnetic"}, "notes_on_the_results": {"notes": ["The free electrons' plasma energy is 5.81 eV (6.0 across c and 5.4 along c). With the transitions between bands, the lowest plasmon lies at 9.87 eV, where the mean ε₁ rises through zero and ε₂, with the free electrons' part, is 1.9.", "Up to 8 eV, the mean ε₂ of the transitions between bands has a local peak of 4.2 at 7.4 eV. It is already over 1 at 0.3 eV, the lowest energy that is looked at, so no onset is given. A clear window, in which it stays under 1 just above the plasmon, is looked for only where the plasmon lies under 5 eV.", "The absorption of a small sphere of it in water has no strong, clear peak between 0.5 and 5 eV, but rises to 89 μm² per μm³ by 5 eV. The sphere's plasmon needs ε₁ near −3.5 and a small ε₂.", "From 7.04 eV to 7.26 eV, ε₁ is negative for one polarisation and positive for another. But to count as hyperbolic it has to be larger in size than ε₂ in both, and no such range is 0.05 eV wide. Within that stretch it comes nearest at 7.16 eV, where ε is −1.1 + 2.9i across c and 0.30 + 4.1i along c.", "The remaining notes are on the crystal's structure and ground state.", "Another structure of this formula, one from the Materials Project in space group Pm-3m, lies 105 meV per atom below the crystal."]}, "run_times": {"this_property": ["r²SCAN single point with independent-particle optics (4 atoms, 6,084 k-points, 36 empty bands, spin-polarised): 36 min on 4 vCPUs (AMD EPYC)."]}}